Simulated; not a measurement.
{"subject": "A step of wet etching: the Si–Si bond of SiH–Si across the dimer of a nine-atom cage cut from Si(100) and capped with H, attacked in water by OH⁻, with 3 further water molecules", "context": "The cluster is a free molecule that stands for one site of silicon, with no lattice to hold it. The etchant is met in TMAH, KOH and ammonia baths. Clusters and etchants are crossed systematically, so this needn't be a workable etch, and one step's rate isn't a film's etch rate.", "cluster_smiles": "[SiH2]1[SiH]2[SiH2][SiH:1]3[SiH2][SiH]1[SiH2][SiH:2]3[SiH2]2", "etchant_smiles": "[OH-:3]", "numbered_atoms": "1 is the centre, 2 leaves it, and 3 or an atom like it attacks. Protons on N, O, S and halogens are free to move, so the names are of the starting forms.", "total_charge": -1, "method": {"search": "A learned potential (OrbMol-v2), with a correction for the solvent that we fitted to DFT, searched at random for the complexes, intermediates and saddles, with protons passing directly or by way of the other molecules. It kept only paths on which the named etchant breaks the named bond, though a water may bind the centre too, and which leave the cluster's other bonds whole. So an attack by another of the molecules, on another bond or on a capping group may be faster. Most of that search ran on a quicker network that we taught to copy the potential, which then refined the lowest. All structures are closed shells, so no path by way of radicals, or of the solid's own electrons and holes, was searched.", "structures_and_vibrations": "B3LYP-D4 in PySCF, in a C-PCM continuum of water with SMD's radii (but at least 2 Å for metals), then converged the lowest candidates, followed each saddle downhill to both its ends by relaxations in short steps, and gave the vibrations, by differences of its forces. Its basis is def2-SVP on H to F, and def2-TZVP on heavier atoms without the main groups' f functions, with diffuse functions on N, chalcogens and halogens. Every structure, vibration and energy here is from DFT or beyond. ", "energies": "Final energies are single points by PySCF, in the def2-TZVPD basis with density fitting, in SMD's continuum of water at 25 °C, with SMD18's radii for Br and I and at least 2 Å for each metal. Elements past Kr have def2's scalar-relativistic core potentials, and there is no other relativity, no spin–orbit coupling and no counterpoise correction. The second continuum is C-PCM, with 1.2 times the van der Waals radii (1.32 Å for H, and at least 2.4 Å for metals) and no surface tensions. The values in a vacuum are on the same structures. There most ions with two or more negative charges don't bind their last electrons, which only the basis holds in. CCSD(T) is a composite estimate of its basis limit in a vacuum, with ωB97M-V's solvation energy added: Hartree–Fock in quadruple zeta, MP2's correlation extrapolated from triple and quadruple zeta (both by PySCF), and Psi4's DLPNO-CCSD(T) less its local MP2 in triple zeta, with its normal cut-offs, but for a tight one on pairs and looser ones on triples. The bases are jun-cc-pV(n+d)Z for H, B to F and Al to Cl, cc-pwCVnZ for the d block, and aug-cc-pwCVnZ less its highest diffuse shell for the heavier p block, with core potentials from Cu on. The d block's outer cores and the heavier p block's d shells are correlated, and other cores are frozen. On 14 small reactions of ours, the local approximation was 0.014 eV (0.6% of their mean size) from canonical CCSD(T) on average, and at most 0.04 eV (3%), and bound every complex a little too weakly.", "charges_and_bond_orders": "Charges, Wiberg's bond orders (both in intrinsic atomic orbitals) and frontier levels are ωB97M-V's in SMD. Atoms are numbered by their lines in that point's own structure, and angles are in degrees.", "free_energies": "A free energy adds to each method's energy the zero-point and thermal terms of a rigid rotor and harmonic oscillator, with Grimme's free-rotor entropy for soft modes, at 1 mol/L. Each state is the lowest arrangement that was found for it, with no symmetry number or entropy of conformers, so values are for one bond. Changes of conformer and of hydrogen bonds, the moves of protons away from an intermediate's centre or within the reactants' and products' complexes, and a metal's uptake of water are all taken to be fast.", "barriers_and_rates": "The barrier is the largest rise in free energy along the path, from the separate reactants, their complex, or any intermediate that is reached before that rise's top. B3LYP-D4, with estimated thermal terms, judges which minima off the path are so reached. But where such a minimum seemed deep enough to raise the barrier, and its way in lay within about 30 kJ/mol of that top, ωB97M-V at 25 °C settles it for all methods. Every method's barrier is along the path that is lowest by ωB97M-V, which needn't be its own lowest. Rates are Eyring's, with no tunnelling or recrossing. The continuum is that of pure water at 25 °C at every temperature, which is a rough stand-in for a hot or concentrated bath, and its own entropy is counted in the energy. Bringing molecules together costs a gas's entropy here, so a barrier from the separate reactants probably grows too fast with temperature, by roughly 15 kJ/mol in 100 K, and these rates give no reliable activation energy."}, "known_errors": "These calculations missed their check against measurements, in every method. On 31 measured rates of molecules in water, ωB97M-V's barriers are 13 kJ/mol (17%) off on average, which is over a hundredfold in rate. It orders 49 of 53 clearly different pairs of molecules' rates rightly, but its differences are about as far off as the measured ones are large. Against 19 etch rates of Si, Ge and their compounds, each taken as one site's barrier, it's 27 kJ/mol (30%) off, and orders only 16 of 21 clear pairs rightly, so it doesn't predict selectivities. Its 22 activation energies are 30 kJ/mol (51%) too low on average. No molecule tested an oxidation, fluoride's attack on Si, or any bond of Si or Ge but Si–O, and nothing tested HfO₂, ZrO₂, a low-k film or any III–V compound but AlN. For Si–Si and Si–H bonds, ωB97M-V's barriers are 4 kJ/mol (5%) off on average against five etch rates of silicon, in baths with no oxidant. Water's own path also runs in such a bath, so a barrier above water's doesn't mean that this etchant slows the step. In our own tests, three new searches in place of the one, with an earlier and less thorough way of following them up, moved 102 barriers by 4 kJ/mol (6%) on average, 13 of them by over 10, and by at most 26. Converging and vibrating the structures again in a triple-zeta basis on every atom moved 21 smaller cases' barriers by 1.2 kJ/mol (1.4%) on average, and by at most 4. The forces leave out the grid's response. Adding it, on a finer grid, moved 34 structures' free energies by 0.3 kJ/mol on average (0.4% of a typical barrier), and by at most 3.", "separate_reactants": {"about": "The zero of every level is the cluster alone at 1 mol/L, and the etchant together with its waters at 1 mol/L, each in the continuum.", "cluster": {"centre": "Si4", "centre's_charge": 0.05, "centre's_neighbours": [{"atoms": "Si4–Si8", "group": "SiH(Si)(Si), which leaves", "length_ang": 2.376, "bond_order": 0.98, "charge": 0.04}, {"atoms": "Si4–Si3", "group": "SiH₂(Si)", "length_ang": 2.353, "bond_order": 0.99, "charge": 0.24, "angle_from_the_leaving_atom": 105}, {"atoms": "Si4–Si5", "group": "SiH₂(Si)", "length_ang": 2.353, "bond_order": 0.99, "charge": 0.24, "angle_from_the_leaving_atom": 105}, {"atoms": "Si4–H15", "group": "H", "length_ang": 1.489, "bond_order": 0.96, "charge": -0.08, "angle_from_the_leaving_atom": 114}], "highest_filled_eV": -8.945, "lowest_empty_eV": 0.28}, "etchant_with_its_waters": {"molecules": "OH⁻ + 3 H₂O", "highest_filled_eV": -9.85}}, "mechanism": "associative: the centre takes a new group, and the bond breaks afterwards", "lowest_path_found": [{"point": "the reactants' complex", "molecules": "Si₉H₁₄ + OH⁻ + 3 H₂O", "free_energy_at_25_C_kJ_per_mol": {"ωB97M-V": 30.8, "PBE0-D3(BJ)": 32.3, "r²SCAN-D4": 30.6, "LC-ωPBE-D3(BJ)": 31.8, "ωB97M-V in C-PCM": 39.9}, "energy_without_thermal_terms_by_ωB97M-V_kJ_per_mol": -24.8, "centre": "Si4", "centre's_charge": 0.04, "centre's_neighbours": [{"atoms": "Si4–Si8", "group": "SiH(Si)(Si), which leaves", "length_ang": 2.373, "bond_order": 0.98, "charge": 0.04}, {"atoms": "Si4–Si3", "group": "SiH₂(Si)", "length_ang": 2.353, "bond_order": 0.99, "charge": 0.24, "angle_from_the_leaving_atom": 105}, {"atoms": "Si4–Si5", "group": "SiH₂(Si)", "length_ang": 2.354, "bond_order": 0.99, "charge": 0.24, "angle_from_the_leaving_atom": 105}, {"atoms": "Si4–H19", "group": "H", "length_ang": 1.489, "bond_order": 0.96, "charge": -0.08, "angle_from_the_leaving_atom": 114}]}, {"point": "saddle 1", "what": "Between the two ends of its descents, Si4–O13 forms.", "unstable_mode_per_cm": "119i", "that_mode_mostly_changes": ["Si4–O13"], "free_energy_at_25_C_kJ_per_mol": {"ωB97M-V": 48.5, "PBE0-D3(BJ)": 52.9, "r²SCAN-D4": 48.5, "LC-ωPBE-D3(BJ)": 56.5, "ωB97M-V in C-PCM": 42.8}, "energy_without_thermal_terms_by_ωB97M-V_kJ_per_mol": -20.1, "centre": "Si4", "centre's_charge": 0.21, "centre's_neighbours": [{"atoms": "Si4–Si8", "group": "SiH(Si)(Si), which leaves", "length_ang": 2.362, "bond_order": 0.96, "charge": 0.05}, {"atoms": "Si4–Si3", "group": "SiH₂(Si)", "length_ang": 2.416, "bond_order": 0.88, "charge": 0.13, "angle_from_the_leaving_atom": 99}, {"atoms": "Si4–Si5", "group": "SiH₂(Si)", "length_ang": 2.347, "bond_order": 0.98, "charge": 0.23, "angle_from_the_leaving_atom": 109}, {"atoms": "Si4–O13", "group": "OH", "length_ang": 2.365, "bond_order": 0.15, "charge": -0.91, "hydrogen_bonds_accepted": 2, "angle_from_the_leaving_atom": 81}, {"atoms": "Si4–H19", "group": "H", "length_ang": 1.483, "bond_order": 0.93, "charge": -0.11, "angle_from_the_leaving_atom": 121}]}, {"point": "intermediate 1", "what": "an adduct", "molecules": "Si₉H₁₅O⁻ + 3 H₂O", "free_energy_at_25_C_kJ_per_mol": {"ωB97M-V": 29.2, "PBE0-D3(BJ)": 36.0, "r²SCAN-D4": 32.3, "LC-ωPBE-D3(BJ)": 46.4, "ωB97M-V in C-PCM": 22.8}, "energy_without_thermal_terms_by_ωB97M-V_kJ_per_mol": -39.7, "centre": "Si4", "centre's_charge": 0.44, "centre's_neighbours": [{"atoms": "Si4–Si8", "group": "SiH(Si)(Si), which leaves", "length_ang": 2.38, "bond_order": 0.93, "charge": 0.0}, {"atoms": "Si4–Si3", "group": "SiH₂(Si)", "length_ang": 2.581, "bond_order": 0.68, "charge": 0.0, "angle_from_the_leaving_atom": 91}, {"atoms": "Si4–Si5", "group": "SiH₂(Si)", "length_ang": 2.354, "bond_order": 0.95, "charge": 0.19, "angle_from_the_leaving_atom": 109}, {"atoms": "Si4–O10", "group": "OH", "length_ang": 1.853, "bond_order": 0.4, "charge": -0.89, "hydrogen_bonds_accepted": 2, "angle_from_the_leaving_atom": 93}, {"atoms": "Si4–H19", "group": "H", "length_ang": 1.497, "bond_order": 0.88, "charge": -0.15, "angle_from_the_leaving_atom": 123}]}, {"point": "saddle 2", "what": "Between the two ends of its descents, Si4–Si8 breaks.", "unstable_mode_per_cm": "64i", "that_mode_mostly_changes": ["Si4–Si8"], "free_energy_at_25_C_kJ_per_mol": {"ωB97M-V": 46.0, "PBE0-D3(BJ)": 48.6, "r²SCAN-D4": 44.2, "LC-ωPBE-D3(BJ)": 62.4, "ωB97M-V in C-PCM": 40.9}, "energy_without_thermal_terms_by_ωB97M-V_kJ_per_mol": -21.9, "centre": "Si4", "centre's_charge": 0.45, "centre's_neighbours": [{"atoms": "Si4–Si8", "group": "SiH(Si)(Si), which leaves", "length_ang": 2.532, "bond_order": 0.71, "charge": -0.12}, {"atoms": "Si4–Si3", "group": "SiH₂(Si)", "length_ang": 2.412, "bond_order": 0.87, "charge": 0.15, "angle_from_the_leaving_atom": 92}, {"atoms": "Si4–Si5", "group": "SiH₂(Si)", "length_ang": 2.361, "bond_order": 0.95, "charge": 0.18, "angle_from_the_leaving_atom": 99}, {"atoms": "Si4–O10", "group": "OH", "length_ang": 1.794, "bond_order": 0.51, "charge": -0.86, "hydrogen_bonds_accepted": 2, "angle_from_the_leaving_atom": 86}, {"atoms": "Si4–H19", "group": "H", "length_ang": 1.536, "bond_order": 0.76, "charge": -0.23, "angle_from_the_leaving_atom": 164}], "other_imaginary_modes_counted_as_real_per_cm": ["16i"]}, {"point": "intermediate 2", "what": "an intermediate with the bond broken and a new group on the centre", "molecules": "Si₉H₁₅O⁻ + 3 H₂O", "free_energy_at_25_C_kJ_per_mol": {"ωB97M-V": 4.6, "PBE0-D3(BJ)": 13.6, "r²SCAN-D4": 7.4, "LC-ωPBE-D3(BJ)": 28.2, "ωB97M-V in C-PCM": -3.0}, "energy_without_thermal_terms_by_ωB97M-V_kJ_per_mol": -58.8, "centre": "Si4", "centre's_charge": 0.67, "centre's_neighbours": [{"atoms": "Si4–Si8", "group": "SiH(Si)(Si), which leaves", "length_ang": 4.001, "bond_order": 0, "charge": -0.39}, {"atoms": "Si4–Si3", "group": "SiH₂(Si)", "length_ang": 2.357, "bond_order": 0.96, "charge": 0.18, "angle_from_the_leaving_atom": 83}, {"atoms": "Si4–Si5", "group": "SiH₂(Si)", "length_ang": 2.356, "bond_order": 0.96, "charge": 0.17, "angle_from_the_leaving_atom": 86}, {"atoms": "Si4–O11", "group": "OH", "length_ang": 1.682, "bond_order": 0.72, "charge": -0.86, "hydrogen_bonds_accepted": 2, "angle_from_the_leaving_atom": 51}, {"atoms": "Si4–H19", "group": "H", "length_ang": 1.489, "bond_order": 0.93, "charge": -0.13, "angle_from_the_leaving_atom": 155}]}, {"point": "saddle 3", "what": "Between the two ends of its descents, H30 moves from O11 to Si8.", "unstable_mode_per_cm": "1295i", "that_mode_mostly_changes": ["O11–H30", "Si8–H30"], "free_energy_at_25_C_kJ_per_mol": {"ωB97M-V": 18.9, "PBE0-D3(BJ)": 20.4, "r²SCAN-D4": 4.9, "LC-ωPBE-D3(BJ)": 33.6, "ωB97M-V in C-PCM": 11.9}, "energy_without_thermal_terms_by_ωB97M-V_kJ_per_mol": -32.7, "centre": "Si4", "centre's_charge": 0.7, "centre's_neighbours": [{"atoms": "Si4–Si8", "group": "SiH(Si)(Si), which leaves", "length_ang": 3.952, "bond_order": 0, "charge": -0.18}, {"atoms": "Si4–Si3", "group": "SiH₂(Si)", "length_ang": 2.36, "bond_order": 0.94, "charge": 0.16, "angle_from_the_leaving_atom": 88}, {"atoms": "Si4–Si5", "group": "SiH₂(Si)", "length_ang": 2.364, "bond_order": 0.94, "charge": 0.16, "angle_from_the_leaving_atom": 83}, {"atoms": "Si4–O11", "group": "OH", "length_ang": 1.646, "bond_order": 0.8, "charge": -0.94, "hydrogen_bonds_accepted": 2, "angle_from_the_leaving_atom": 48}, {"atoms": "Si4–H19", "group": "H", "length_ang": 1.495, "bond_order": 0.91, "charge": -0.14, "angle_from_the_leaving_atom": 157}], "other_changing_bonds": [{"atoms": "Si8–H30", "length_ang": 1.818, "bond_order": 0.57}, {"atoms": "O11–H30", "length_ang": 1.285, "bond_order": 0.35}]}, {"point": "the products' complex", "molecules": "Si₉H₁₅O⁻ + 3 H₂O", "free_energy_at_25_C_kJ_per_mol": {"ωB97M-V": -66.3, "PBE0-D3(BJ)": -44.6, "r²SCAN-D4": -62.3, "LC-ωPBE-D3(BJ)": -53.1, "ωB97M-V in C-PCM": -65.9}, "energy_without_thermal_terms_by_ωB97M-V_kJ_per_mol": -120.0, "centre": "Si4", "centre's_charge": 0.75, "centre's_neighbours": [{"atoms": "Si4–Si8", "group": "SiH₂(Si)(Si), which leaves", "length_ang": 5.447, "bond_order": 0, "charge": 0.2}, {"atoms": "Si4–Si3", "group": "SiH₂(Si)", "length_ang": 2.362, "bond_order": 0.93, "charge": 0.14}, {"atoms": "Si4–Si5", "group": "SiH₂(Si)", "length_ang": 2.361, "bond_order": 0.93, "charge": 0.15}, {"atoms": "Si4–O12", "group": "O", "length_ang": 1.617, "bond_order": 0.9, "charge": -1.02, "hydrogen_bonds_accepted": 3}, {"atoms": "Si4–H19", "group": "H", "length_ang": 1.502, "bond_order": 0.88, "charge": -0.18}], "imaginary_modes_counted_as_real_per_cm": ["58i"]}], "barrier": {"at_25_C_kJ_per_mol": {"ωB97M-V": 48.5, "PBE0-D3(BJ)": 52.9, "r²SCAN-D4": 48.5, "LC-ωPBE-D3(BJ)": 62.4, "ωB97M-V in C-PCM": 42.8}, "range_over_the_methods_kJ_per_mol": 19.6, "that_range_as_percent_of_ωB97M-V's_barrier": 40, "by_ωB97M-V_it_runs": "from the separate reactants to saddle 1", "its_parts_by_ωB97M-V_kJ_per_mol": {"energy_in_a_vacuum": -102.2, "the_continuum": 82.0, "zero_point_energy": 11.1, "thermal_enthalpy": -1.9, "minus_T_times_entropy": 59.4}, "the_same_rise_by_the_structures'_B3LYP-D4_kJ_per_mol": 60.4}, "rates": [{"celsius": 25, "barrier_by_ωB97M-V_kJ_per_mol": 48.5, "log10_of_the_rate_per_second_with_1_mol_per_L_of_etchant": {"ωB97M-V": 4.3, "PBE0-D3(BJ)": 3.5, "r²SCAN-D4": 4.3, "LC-ωPBE-D3(BJ)": 1.9, "ωB97M-V in C-PCM": 5.3}, "log10_of_the_dilute_rate_constant_from_the_separate_reactants_by_ωB97M-V_L_per_mol_s": 4.3}, {"celsius": 80, "barrier_by_ωB97M-V_kJ_per_mol": 59.3, "log10_of_the_rate_per_second_with_1_mol_per_L_of_etchant": {"ωB97M-V": 4.1, "PBE0-D3(BJ)": 3.4, "r²SCAN-D4": 4.1, "LC-ωPBE-D3(BJ)": 2.1, "ωB97M-V in C-PCM": 4.9}}], "another_path": {"mechanism": "direct: no adduct of the new group was found to lie on the path", "points": ["the reactants' complex", {"point": "saddle 4", "what": "Between the two ends of its descents, Si4–O10 forms and Si4–Si8 breaks.", "unstable_mode_per_cm": "121i", "that_mode_mostly_changes": ["Si4–O10"], "free_energy_at_25_C_kJ_per_mol": {"ωB97M-V": 58.2, "PBE0-D3(BJ)": 62.2, "r²SCAN-D4": 56.9, "LC-ωPBE-D3(BJ)": 66.9, "ωB97M-V in C-PCM": 53.7}, "energy_without_thermal_terms_by_ωB97M-V_kJ_per_mol": -5.4, "centre": "Si4", "centre's_charge": 0.18, "centre's_neighbours": [{"atoms": "Si4–Si8", "group": "SiH(Si)(Si), which leaves", "length_ang": 2.442, "bond_order": 0.87, "charge": -0.04}, {"atoms": "Si4–Si3", "group": "SiH₂(Si)", "length_ang": 2.346, "bond_order": 0.98, "charge": 0.24, "angle_from_the_leaving_atom": 100}, {"atoms": "Si4–Si5", "group": "SiH₂(Si)", "length_ang": 2.346, "bond_order": 0.98, "charge": 0.23, "angle_from_the_leaving_atom": 100}, {"atoms": "Si4–O10", "group": "OH", "length_ang": 2.477, "bond_order": 0.13, "charge": -0.92, "hydrogen_bonds_accepted": 2, "angle_from_the_leaving_atom": 174}, {"atoms": "Si4–H19", "group": "H", "length_ang": 1.483, "bond_order": 0.94, "charge": -0.1, "angle_from_the_leaving_atom": 99}]}, "intermediate 2", "saddle 3", "the products' complex"], "barrier_at_25_C_kJ_per_mol": {"ωB97M-V": 58.2, "PBE0-D3(BJ)": 62.2, "r²SCAN-D4": 56.9, "LC-ωPBE-D3(BJ)": 66.9, "ωB97M-V in C-PCM": 53.7}}, "net_reaction": {"about": "That bond's reaction with the neutral reagent, between separate molecules in the continuum with no explicit water, each at 1 mol/L but for water, which is pure. Against eight measured equilibria, ωB97M-V's net reactions are 28 kJ/mol (109%) too favourable for the four in which HF replaces a borate's OH, and 6 (47%) off on average for the rest.", "smiles": "O + [SiH2]1[SiH]2[SiH2][SiH]3[SiH2][SiH]1[SiH2][SiH]3[SiH2]2 >> O[SiH]1[SiH2][SiH]2[SiH2][SiH2][SiH2][SiH]([SiH2]1)[SiH2]2", "free_energy_at_25_C_kJ_per_mol": {"ωB97M-V": -41.3, "PBE0-D3(BJ)": -25.1, "r²SCAN-D4": -39.0, "LC-ωPBE-D3(BJ)": -30.2, "CCSD(T)": -32.7, "ωB97M-V in C-PCM": -43.9}, "energy_without_thermal_terms_by_ωB97M-V_kJ_per_mol": -60.9}, "starts_in_the_search": 9670, "series": ["A bond across the dimer of a nine-atom cage cut from Si(100) and capped with H, in which what changes is the centre's groups", "Si–Si bonds of a centre with H in cages cut from silicon, in which what changes is the site", "SiH–Si across the dimer of a nine-atom cage cut from Si(100) and capped with H with each etchant"], "structures_ang": {"the separate cluster": ["Si 0.179 0.973 -2.211", "Si -1.474 -0.580 -1.582", "Si -2.588 0.202 0.332", "Si -0.836 0.200 1.903", "Si 0.384 2.157 1.434", "Si 1.636 1.467 -0.430", "Si 2.528 -0.532 0.420", "Si 0.584 -1.581 1.232", "Si -0.446 -2.489 -0.679", "H 0.963 0.425 -3.353", "H -0.476 2.228 -2.677", "H -2.379 -0.870 -2.729", "H -3.673 -0.747 0.709", "H -3.185 1.555 0.165", "H -1.294 0.101 3.315", "H 1.299 2.521 2.551", "H -0.507 3.316 1.160", "H 2.668 2.452 -0.860", "H 3.221 -1.360 -0.605", "H 3.495 -0.233 1.513", "H 0.843 -2.577 2.307", "H 0.540 -3.127 -1.593", "H -1.480 -3.500 -0.323"], "the reactants' complex": ["Si 3.414 1.335 1.521", "Si 2.116 0.026 2.982", "Si 0.034 1.051 3.344", "Si -0.868 1.010 1.170", "Si 0.203 2.803 0.084", "Si 2.261 1.817 -0.473", "Si 1.515 -0.178 -1.463", "Si 0.023 -0.953 0.179", "Si 1.403 -1.895 1.837", "O -2.190 0.978 -2.524", "O -2.944 -1.514 -2.611", "O -0.820 -2.900 -3.239", "O -4.085 -1.440 -0.257", "H 4.677 0.610 1.206", "H 3.786 2.612 2.193", "H 2.872 -0.259 4.234", "H 0.133 2.434 3.883", "H -0.766 0.233 4.298", "H -2.355 1.074 1.132", "H 0.351 3.974 0.991", "H -0.515 3.249 -1.140", "H 3.107 2.656 -1.368", "H 2.607 -1.152 -1.734", "H 0.832 0.129 -2.750", "H -1.007 -1.896 -0.324", "H 0.635 -2.780 2.757", "H 2.519 -2.687 1.252", "H -1.288 1.002 -2.874", "H -2.474 0.003 -2.590", "H -3.617 -1.632 -3.296", "H -0.489 -3.256 -2.402", "H -1.652 -2.372 -2.984", "H -3.770 -0.615 0.139", "H -3.647 -1.471 -1.174"], "saddle 1": ["Si 3.759 1.227 0.027", "Si 2.212 2.608 -1.079", "Si 0.240 2.819 0.183", "Si -0.605 0.562 0.359", "Si 0.870 -0.148 2.040", "Si 2.744 -0.765 0.757", "Si 1.778 -1.835 -1.095", "Si 0.129 -0.280 -1.722", "Si 1.321 1.391 -2.876", "O -2.834 -1.528 2.728", "O -5.053 -0.918 1.121", "O -3.519 -1.684 -1.092", "O -1.497 -1.622 0.517", "H 4.903 0.916 -0.878", "H 4.323 1.942 1.208", "H 2.879 3.878 -1.493", "H 0.503 3.521 1.478", "H -0.649 3.738 -0.598", "H -2.042 0.810 0.627", "H 1.248 0.960 2.966", "H 0.400 -1.283 2.879", "H 3.734 -1.607 1.488", "H 1.185 -3.140 -0.683", "H 2.761 -2.108 -2.181", "H -0.947 -0.890 -2.550", "H 2.342 0.823 -3.800", "H 0.422 2.264 -3.685", "H -2.480 -0.784 3.236", "H -4.343 -1.082 1.783", "H -4.610 -1.140 0.270", "H -3.357 -1.015 -1.773", "H -2.678 -1.680 -0.509", "H -0.888 -2.372 0.460", "H -2.252 -1.580 1.887"], "intermediate 1": ["Si 1.737 -0.735 -3.221", "Si -0.133 0.571 -3.769", "Si -1.924 -0.138 -2.424", "Si -1.407 0.312 0.064", "Si -0.112 -1.654 0.065", "Si 1.917 -0.910 -0.884", "Si 2.129 1.288 -0.089", "Si -0.019 2.161 -0.502", "Si 0.083 2.691 -2.789", "O -1.146 0.562 1.882", "O -2.528 -1.413 3.269", "O -0.220 -2.336 4.656", "O 0.928 -0.194 3.421", "H 1.587 -2.097 -3.815", "H 3.002 -0.169 -3.776", "H -0.276 0.649 -5.257", "H -3.068 0.732 -2.886", "H -2.349 -1.511 -2.876", "H -2.891 0.426 0.222", "H 0.195 -2.275 1.389", "H -0.698 -2.737 -0.776", "H 3.077 -1.779 -0.527", "H 2.486 1.316 1.357", "H 3.198 2.033 -0.817", "H -0.249 3.366 0.355", "H -1.055 3.555 -3.223", "H 1.335 3.434 -3.114", "H -1.517 1.396 2.213", "H -1.804 -1.833 3.779", "H -2.069 -0.701 2.763", "H 0.268 -1.577 4.246", "H 0.159 -3.127 4.245", "H 1.172 0.557 3.981", "H 0.189 0.139 2.839"], "saddle 2": ["Si -2.828 -2.441 -1.204", "Si -2.734 -2.147 1.122", "Si -0.498 -2.083 1.839", "Si 0.691 -0.218 0.878", "Si 0.736 -1.073 -1.321", "Si -1.406 -0.902 -2.264", "Si -1.930 1.279 -1.583", "Si -1.415 1.178 0.707", "Si -3.287 0.079 1.601", "O 1.565 1.332 1.106", "O 4.223 1.286 1.682", "O 4.795 1.605 -1.065", "O 2.168 2.623 -1.309", "H -4.229 -2.278 -1.694", "H -2.412 -3.828 -1.567", "H -3.613 -3.144 1.805", "H 0.205 -3.384 1.592", "H -0.564 -1.972 3.335", "H 1.991 -0.875 1.368", "H 1.228 -2.485 -1.316", "H 1.678 -0.325 -2.211", "H -1.441 -1.105 -3.743", "H -3.325 1.694 -1.917", "H -1.018 2.220 -2.301", "H -1.371 2.586 1.233", "H -3.382 0.251 3.081", "H -4.595 0.521 1.033", "H 1.022 2.073 1.417", "H 4.411 0.402 2.032", "H 3.241 1.292 1.536", "H 3.913 1.959 -1.309", "H 4.704 1.445 -0.099", "H 1.562 2.281 -1.984", "H 1.915 2.151 -0.481"], "intermediate 2": ["Si 2.379 -1.691 -2.516", "Si 3.250 -0.620 -0.619", "Si 2.050 -1.393 1.245", "Si -0.288 -1.157 1.064", "Si -1.076 -1.866 -1.039", "Si 0.163 -0.985 -2.828", "Si 0.089 1.366 -2.872", "Si 0.717 2.249 -0.780", "Si 3.004 1.704 -0.871", "O -1.359 1.178 4.047", "O -0.800 0.412 1.388", "O -3.515 0.886 1.012", "O -4.161 0.918 3.682", "H 3.198 -1.334 -3.711", "H 2.447 -3.175 -2.372", "H 4.677 -1.032 -0.440", "H 2.512 -0.712 2.491", "H 2.312 -2.853 1.422", "H -0.936 -1.973 2.128", "H -0.995 -3.356 -1.075", "H -2.519 -1.501 -1.156", "H -0.364 -1.589 -4.091", "H -1.327 1.718 -3.216", "H 0.875 1.765 -4.086", "H 0.789 3.720 -1.146", "H 3.768 2.322 0.261", "H 3.790 2.071 -2.095", "H -1.085 0.941 3.136", "H -2.336 1.093 4.020", "H -0.365 1.119 0.800", "H -3.840 0.165 0.451", "H -2.548 0.720 1.101", "H -4.473 0.044 3.960", "H -4.033 0.845 2.704"], "saddle 3": ["Si 2.385 -1.753 -2.228", "Si 2.807 -0.787 -0.132", "Si 1.440 -1.906 1.417", "Si -0.857 -1.611 0.963", "Si -1.273 -2.273 -1.268", "Si 0.168 -1.314 -2.858", "Si -0.131 1.014 -2.941", "Si 0.068 1.830 -0.746", "Si 2.344 1.517 -0.233", "O -0.228 1.358 3.292", "O -1.325 -0.063 1.267", "O -2.512 3.021 3.042", "O -3.772 0.995 1.516", "H 3.314 -1.191 -3.251", "H 2.633 -3.224 -2.175", "H 4.238 -1.025 0.229", "H 1.758 -1.451 2.803", "H 1.766 -3.362 1.352", "H -1.629 -2.544 1.841", "H -1.119 -3.758 -1.335", "H -2.688 -1.970 -1.636", "H -0.095 -1.946 -4.187", "H -1.494 1.279 -3.495", "H 0.830 1.567 -3.945", "H -0.127 3.324 -0.831", "H 2.663 2.093 1.111", "H 3.332 2.124 -1.177", "H 0.580 1.738 2.914", "H -0.596 0.785 2.569", "H -0.845 0.787 0.431", "H -1.665 2.544 3.186", "H -3.032 2.391 2.495", "H -4.044 1.271 0.628", "H -2.896 0.539 1.383"], "saddle 4": ["Si -0.474 -2.432 -2.298", "Si -1.967 -0.647 -2.644", "Si -2.256 0.484 -0.604", "Si -0.119 1.301 -0.084", "Si 1.210 -0.513 0.586", "Si 1.579 -1.709 -1.404", "Si 2.424 0.026 -2.732", "Si 0.762 1.640 -2.336", "Si -0.902 1.032 -3.881", "O -0.965 1.187 2.241", "O 0.877 -1.077 4.811", "O -1.754 -0.933 3.588", "O 1.077 1.408 3.737", "H -1.097 -3.426 -1.376", "H -0.226 -3.136 -3.589", "H -3.237 -1.158 -3.239", "H -3.229 1.599 -0.797", "H -2.810 -0.414 0.444", "H 0.084 2.666 0.458", "H 2.531 -0.057 1.109", "H 0.573 -1.346 1.637", "H 2.495 -2.874 -1.235", "H 3.760 0.437 -2.210", "H 2.599 -0.338 -4.167", "H 1.275 3.017 -2.615", "H -0.378 0.575 -5.200", "H -1.872 2.135 -4.145", "H -1.525 1.973 2.313", "H 0.886 -0.973 5.774", "H 1.028 -0.162 4.452", "H -0.932 -1.115 4.084", "H -1.516 -0.110 3.052", "H 0.254 1.370 3.098", "H 1.846 1.572 3.173"]}, "run_times": ["search by a learned potential (OrbMol-v2) plus a model of solvation (34 atoms): 972 s on 32 vCPUs (Intel Xeon).", "convergence of saddles, with the descents to their ends, by B3LYP-D4 in C-PCM water, in PySCF, 4 runs (34 atoms): 1,072 to 1,726 s each on 16 vCPUs (AMD EPYC).", "relaxation of the lowest candidates by B3LYP-D4 in C-PCM water, in PySCF, 7 runs (23 to 34 atoms): 46 to 1,216 s each on 16 vCPUs (AMD EPYC, Intel Xeon).", "vibrations by B3LYP-D4 in C-PCM water, in PySCF, 18 runs (23 to 34 atoms): 396 to 1,337 s each on 32 vCPUs (AMD EPYC, Intel Xeon).", "search by a learned potential (OrbMol-v2) plus a model of solvation, 3 runs (11 to 26 atoms): 33 to 298 s each on 16 vCPUs (AMD EPYC).", "relaxation of the lowest candidates by B3LYP-D4 in C-PCM water, in PySCF, 2 runs (3 to 11 atoms): 17 to 108 s each on 4 vCPUs (AMD EPYC).", "vibrations by B3LYP-D4 in C-PCM water, in PySCF, 2 runs (3 to 11 atoms): 7 to 101 s each on 4 vCPUs (AMD EPYC).", "search by a learned potential (OrbMol-v2) plus a model of solvation (3 atoms): 10 s on 4 vCPUs (AMD EPYC).", "def2-TZVPD single points in PySCF, in four functionals in SMD water, and in ωB97M-V also in C-PCM and a vacuum, 8 runs (34 atoms): 1,040 to 2,355 s each on 8 vCPUs (AMD EPYC, Intel Xeon).", "def2-TZVPD single points in PySCF, in four functionals in SMD water, and in ωB97M-V also in C-PCM and a vacuum, 4 runs (3 to 26 atoms): 18 to 799 s each on 4 vCPUs (AMD EPYC)."]}